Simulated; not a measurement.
{"formula": "NdScSi", "space_group": "I4/mmm", "property": "vacancy", "of": {"defect": "Sc vacancy", "charge": 0}, "method": {"name": "r²SCAN supercell, relaxed in a fixed cell", "program": "our DFT code", "known_error": "In 25 pure metals the vacancy's energy was 0.3 eV from the measured one on average and up to 1.1 eV off; no alloy or metallic compound was checked, and of magnetic compounds only two oxides, whose O vacancies were 0.3 and 0.9 eV too high."}, "notes": ["It is in a ferromagnetic supercell of 54 atoms that repeats every 12.1 Å.", "The 4f electrons of Nd are held in the core, so their moments are left out, and their number can't change beside a vacancy.", "In the compound the chemical potential of Sc is at most its element's, and wherever it is lower, the vacancy costs less by as much.", "The remaining notes are on the crystal's structure and ground state.", "Nd is calculated as trivalent, with its 4f electrons held in the core, so their moment and levels are left out. Its PAW file is pslibrary's, regenerated with an added f projector that was set by agreement with VASP.", "r²SCAN can give a metal moments that are too large, or that the real one lacks, and can choose the wrong order."], "caution": "Some of these results are doubtful; see the notes after them.", "structure": {"cell": {"a": 4.295, "c": 15.926}, "sites": [["Nd", "4e", 0, 0, 0.1775], ["Sc", "4c", 0, 0.5, 0], ["Si", "4e", 0, 0, 0.379]], "relaxed_in": "r²SCAN", "starting_structure": "a calculated one from the Materials Project"}, "values": {"formation_energy_with_its_atom_put_in_its_element_eV": 1.58, "the_same_with_no_atom_moved_eV": 2.35, "element_as": "hcp Sc (space group P6_3/mmc, ferromagnetic in r²SCAN, unlike the real metal; the moments lower that metal by about 40 meV per Sc atom)", "change_of_net_moment_without_4f_moments_muB": -2.6}, "ground_state": {"method": "r²SCAN", "program": "our DFT code", "energy_above_hull_meV_per_atom": 0, "magnetic_order_without_4f_moments": "ferromagnetic"}, "notes_on_the_results": {"notes": ["Relaxing moves the nearest atoms: 4 Si by 0.16 Å outwards; 4 Sc by 0.34 Å inwards.", "One Sc lies 8.0 Å away, about as far as the supercell reaches, yet its bond to one Sc, which is 6.1 Å from the defect, goes from 3.04 to 3.16 Å. So the distortion may be that of the defect and its copies together, and a lone one's may differ. A learned potential (PET-OMat) gave DFT its first guess, and found no other low minimum by pushing the atoms around this vacancy. From the undistorted crystal, DFT reached the same energy."]}, "run_times": {"this_property": ["The learned potential PET-OMat, relaxations of a supercell with a vacancy (53 atoms, 1 defect position): 21 s on 16 vCPUs (AMD EPYC).", "Our DFT code, r²SCAN relaxation in a fixed cell, 3 runs (16 k-points, spin-polarised): from 60 s (53 atoms, 4 steps) to 1.8 min (53 atoms, 6 steps) on 16 vCPUs (AMD EPYC), summing to 3.9 min.", "Our DFT code, r²SCAN single point, 3 runs (spin-polarised): from 15 s (6 atoms, 1,125 k-points) to 2.4 min (53 atoms, 5×5×5 k-mesh) on 16 vCPUs (AMD EPYC), summing to 3.9 min.", "Our DFT code, r²SCAN single point (6 atoms, 144 k-points, spin-polarised): 14 s on 4 vCPUs (AMD EPYC).", "Together these used 2.2 vCPU-hours.", "Its runs, timed or not, include those on the perfect crystal, but not any shared ones behind its element's energy."]}}